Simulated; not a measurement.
{"formula": "Na3UNp2N6", "space_group": "C2/m", "property": "Mössbauer parameters", "of": {"nucleus": "237Np"}, "method": {"name": "r²SCAN", "program": "dft", "known_error": "In our tests its isomer shifts missed 6 measured ones by 6 mm/s on average, of a range of 92."}, "notes": ["The parameters are for atoms at rest. They are calculated with harder PAW data than usual. Velocities are for the γ ray of 59.54 keV. The coupling is eQVzz, for the ground level's tabulated quadrupole moment Q of +3886 mb (Stone, IAEA, INDC(NDS)-0833, 2021).", "The isomer shift is against NpAl₂, from the density at the nucleus by a straight line that is fitted to the measured shifts of 6 sites. So few sites, of which only one is in a metal, make the known error itself unsure. The one of Np(VI) was missed by 16 mm/s when it was left out of the fit. We haven't compared this nucleus's calculated couplings with measured ones.", "Spin–orbit coupling is left out, which can move the gradients at and beside U and Np. In our tests it moved some heavy elements' by next to nothing, and Bi's in Bi₂Se₃ by over half.", "The gradients are those of the magnetic state, whose order, uneven filling of the orbitals or slight distortion can give a site a gradient or an asymmetry that the structure's symmetry forbids.", "The remaining notes are on the crystal's structure and ground state.", "A partly filled 5f shell has several states in r²SCAN, and a calculation can end in one that is up to 0.1 eV per atom above the lowest, with another gap and another ranking of the magnetic orders. In our tests, r²SCAN's volumes for metals with moments on uranium, plutonium or americium ran from 6% too small to 15% too large. In our tests against measurement, r²SCAN bound U₂N₃ too strongly, by 0.12 to 0.15 eV per atom, though it had UN's formation energy right.", "The ground state's moments on neptunium are the spins alone, without the orbital moments that spin–orbit coupling brings. The real moments on neptunium, and their order, may be quite different, and in many such metals they vanish.", "r²SCAN puts the filled 5f levels of neptunium too high and the empty ones too low, so the real gap may be much wider than r²SCAN's.", "r²SCAN can choose the wrong magnetic order, or give one to a crystal that really has none."], "caution": "The crystal's structure or ground state is in some doubt; see the notes after the results.", "values": {"sites": {"Np": {"isomer_shift_mm_per_s": -18, "quadrupole_coupling_mm_per_s": null}}}, "structure": {"cell": {"a": 6.124, "b": 10.427, "c": 5.998, "beta": 110.93}, "sites": [["Na", "2a", 0, 0, 0], ["Na", "4g", 0, 0.3347, 0], ["U", "2d", 0, 0.5, 0.5], ["Np", "4h", 0, 0.167, 0.5], ["N", "4i", 0.2351, 0, 0.6812], ["N", "8j", 0.2201, 0.3385, 0.6847]], "relaxed_in": "r²SCAN", "starting_structure": "a calculated one from the Alexandria database"}, "ground_state": {"method": "r²SCAN", "program": "dft", "energy_above_hull_meV_per_atom": 22, "magnetic_order": "ferromagnetic", "kind_of_order_is_decided_in_this_method": false}, "notes_on_the_results": {"notes": ["At Np the calculation gives a quadrupole coupling eQVzz of +146.35 mm/s, from Vzz = +74.8 at 64° to its shortest bond (to N) and η = 0.07, with Vzz in 10²¹ V/m².", "No quadrupole coupling is given as a value, since the f shell may be partly filled, and this calculation can't be relied on for which of its orbitals are filled.", "No hyperfine field is given, since at Np it usually comes mostly from the 5f electrons' orbital moment, which needs spin–orbit coupling.", "The remaining notes are on the crystal's structure and ground state.", "The magnetic order is undecided, since the lowest states are too close to rank with confidence."]}, "run_times": {"this_property": ["r²SCAN single point with electric field gradients, 2 runs (12 atoms, spin-polarised, 800 eV cutoff): 8.0 min (576 k-points) and 14 min (1,080 k-points) on 16 vCPUs (Intel Xeon)."]}}